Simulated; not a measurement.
{"formula": "LaAs5", "space_group": "P2_1/m", "property": "relaxed structure and formation energy", "method": {"name": "r²SCAN", "program": "dft", "known_error": "On compounds other than oxides and halides in our tests, it missed measured formation enthalpies by 0.06 eV per atom and volumes by 1.6% on average. Its competing phases and elements may have used any of our builds. Put on one zero, their energies agreed within 0.13 meV per atom in nine of ten, but about one magnetic run in fifty ended in another state."}, "notes": ["A learned potential took the relaxation's first steps, and DFT finished it. No distortion of lower symmetry was looked for, except any that an order of spins or orbitals brings, so the crystal may be unstable against one.", "The hull is built from a list of measured and predicted phases of these elements, in the same method. Most of those were relaxed by a learned potential and then loosely by DFT, which in a few left the potential's cell as it was.", "A label such as As1 counts that element's sites, in the structure's order.", "Our list of phases has no other structure of this formula, so none was compared."], "caution": "Some of these results are doubtful; see the notes after them.", "values": {"formation_energy_eV_per_atom": -0.592, "energy_above_hull_meV_per_atom": 27, "cohesive_energy_eV_per_atom": 3.64, "band_gap_eV": 0.06, "gap_is_direct": false, "least_direct_gap_eV": 0.46, "density_g_per_cm3": 5.83, "volume_Å3_per_atom": 24.38, "magnetic_order": "none", "dimensions_of_bonding": 3, "is_polar": false, "nearest_neighbours_Å": {"As–As": 2.43, "La–As": 3.02}, "neighbours": {"La": "10 As at 3.02 to 3.41 Å [2 more As at 3.91 Å]", "As1": "2 As at 2.44 Å (84° apart) and 2 La at 3.02 and 3.11 Å", "As2": "2 As at 2.45 and 2.46 Å (102° apart) and 3 La (1 at 3.28, 1 at 3.32 and 1 at 3.41 Å)", "As3": "3 As (1 at 2.43, 1 at 2.44 and 1 at 2.45 Å) and 1 La at 3.37 Å"}, "lowest_mixture_of_other_formulas": [{"formula": "LaAs2", "space_group": "P2_1/c", "share_of_atoms": 0.5, "formation_energy_eV_per_atom": -1.237, "structure_is_from": "the Materials Project"}, {"formula": "As", "share_of_atoms": 0.5}], "energy_above_that_mixture_meV_per_atom": 27}, "structure": {"cell": {"a": 4.908, "b": 10.414, "c": 6.022, "beta": 108.11}, "sites": [["La", "2e", 0.1354, 0.25, 0.4166], ["As", "2e", 0.2571, 0.25, 0.9398], ["As", "4f", 0.2789, 0.5561, 0.3909], ["As", "4f", 0.3579, 0.5937, 0.0138]], "relaxed_in": "r²SCAN", "before_relaxation": {"source": "a calculated one, made by putting other elements into a structure from the Materials Project or the Crystallography Open Database and relaxing it with the learned potential PET-OMat", "space_group": "P2_1/m", "cell": {"a": 4.811, "b": 10.548, "c": 6.045, "beta": 108.47}, "sites": [["La", "2e", 0.1374, 0.25, 0.4148], ["As", "2e", 0.2392, 0.25, 0.9328], ["As", "4f", 0.2689, 0.5581, 0.3926], ["As", "4f", 0.3539, 0.5956, 0.0117]]}}, "notes_on_the_results": {"notes": ["With a gap as narrow as this crystal's, r²SCAN can put the wrong valley lowest, as it does in Ge.", "Through its 10 As, La shares edges with 6 La, and corners with 2 La.", "The formation energy is relative to double hcp La and black As (not its usual form).", "No moments survive from a start with parallel spins.", "The band gap is indirect, from the zone-boundary point k = (0.5, 0, −0.5) to a point near k = (0.01, 0.26, 0.48). The least direct gap lies at the zone-boundary point k = (0.5, 0, 0). Here k is in the reciprocal axes of the conventional cell.", "In r²SCAN, a gap as narrow as this crystal's is often half the real one, or less."]}, "run_times": {"relaxation_and_ground_state": ["r²SCAN single point, 5 runs (12 atoms): from 7 s (40 k-points, light settings) to 29 s (144 k-points) on 4 vCPUs, summing to 82 s.", "r²SCAN relaxation (12 atoms, 126 k-points, 8 steps): 21 s on 16 vCPUs (AMD EPYC).", "r²SCAN single point with band energies, 2 runs (12 atoms, 90 k-points): 13 s (bands at 72 k-points) and 16 s (bands at 166 k-points) on 16 vCPUs (AMD EPYC).", "r²SCAN single point with band energies (12 atoms, 90 k-points, bands at 25 k-points): 22 s on 4 vCPUs (Intel Xeon).", "Together these used 20 vCPU-minutes."]}}